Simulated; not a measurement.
{"formula": "YHfCu2Ga2", "space_group": "P-6m2", "property": "electric field gradients and quadrupole couplings", "method": {"name": "r²SCAN", "program": "dft", "known_error": "In our tests on 74 crystals, none a known magnet or with a U, 83 quadrupole couplings lay typically 10% from the measured ones, but small ones can be far off, and in four salts with nearly degenerate d orbitals Fe's Mössbauer splittings were mostly 1.6 to 3 times too large."}, "notes": ["The gradients are for atoms at rest. Vzz is the tensor's principal value of largest size. A coupling is the size of eQVzz/h, for the isotope's tabulated quadrupole moment Q (Stone, IAEA, INDC(NDS)-0833, 2021).", "Spin–orbit coupling is left out, which can move the gradients at and beside Hf. In our tests it moved some heavy elements' by next to nothing, and Bi's in Bi₂Se₃ by over half.", "The gradients are those of the magnetic state, whose order, uneven filling of the orbitals or slight distortion can give a site a gradient or an asymmetry that the structure's symmetry forbids. Where it makes a site's atoms differ, the largest is given. An NQR line leaves out the hyperfine field of that order, which would split it."], "caution": "Some of these results are doubtful; see the notes after them.", "values": {"sites": {"Y": {"Vzz_1e21_V_per_m2": -6.45, "asymmetry": 0.0}, "Hf": {"Vzz_1e21_V_per_m2": -4.46, "asymmetry": 0.0, "isotope": "177Hf", "quadrupole_coupling_size_MHz": 363, "highest_NQR_line_MHz": 77.8}, "Cu": {"Vzz_1e21_V_per_m2": 2.81, "asymmetry": 0.0, "Vzz_axis": "along c (towards a neighbouring Cu)", "isotope": "63Cu", "quadrupole_coupling_size_MHz": 15.0, "highest_NQR_line_MHz": 7.48}, "Ga": {"Vzz_1e21_V_per_m2": 9.91, "asymmetry": 0.0, "isotope": "69Ga", "quadrupole_coupling_size_MHz": 41.0, "highest_NQR_line_MHz": 20.5}}}, "structure": {"cell": {"a": 4.223, "c": 6.866}, "sites": [["Y", "1a", 0, 0, 0], ["Hf", "1b", 0, 0, 0.5], ["Cu", "2h", "1/3", "2/3", 0.3031], ["Ga", "2i", "2/3", "1/3", 0.2747]], "relaxed_in": "r²SCAN", "starting_structure": "a calculated one from the Open Quantum Materials Database"}, "ground_state": {"method": "r²SCAN", "program": "dft", "energy_above_hull_meV_per_atom": 6, "magnetic_order": "ferromagnetic"}, "notes_on_the_results": {"notes": ["By Löwdin's projections, Cu's d orbitals hold 9.65 electrons, and dxy + dx²−y² − (dxz + dyz)/2 − dz² is −0.04, with z along the axis of Vzz. These counts move charge from anions to cations, so they compare only between sites with like neighbours, and to about 0.03 electron. A positive imbalance makes Vzz more positive, but uneven p orbitals, which aren't counted, often outweigh it.", "At Y, Hf and Ga, a coarser mesh of k-points may change the gradient by up to a quarter, or by 0.04 × 10²¹ V/m² where it is small.", "The remaining notes are on the crystal's structure and ground state.", "DFT often gives a metal weak moments that the real one lacks, so this one's may not be real."]}, "run_times": {"this_property": ["r²SCAN single point with electric field gradients, 2 runs (6 atoms, spin-polarised): 86 s (2,250 k-points) and 90 s (4,332 k-points) on 16 vCPUs (AMD EPYC).", "r²SCAN single point (6 atoms, 1,008 k-points, spin-polarised): 64 s on 4 vCPUs (AMD EPYC).", "Together these used 51 vCPU-minutes."]}}